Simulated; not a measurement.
{"formula": "Sr3Au4Bi4", "space_group": "Immm", "property": "orbital make-up of the electronic states", "method": {"name": "r²SCAN+rVV10, with Löwdin's projections of the states", "program": "our DFT code", "known_error": "In our tests on 61 crystals, our DFT code and VASP agreed within 0.05 eV on a centre and 1 point on a share nine times in ten, but another choice of orbitals often changes a share by 10 to 60% of itself, and typically moves a centre by 0.1 eV, or by 0.3 for an early metal's d and 0.7 for a metal's p."}, "notes": ["Our DFT code projects the states on free atoms' orbitals, made orthogonal by Löwdin's method, and our own script averages over energy, so counts and shares are approximate.", "A shell's centre is the mean energy of the middle 80% of its filled states, over all its element's atoms, and its marks are the means around their 10% and 90% points. Its count includes its share of the bonds, so a formally empty shell has one too.", "Energies are from the Fermi level, and states are counted down to −12 eV, or −17 for Bi 6s and Bi 6p. A shell may have gaps between its marks, so its centre is a mean and needn't be a level. Weight in a distant band can pull a mark far out, and the centre too.", "Densities of states are of both spins, and are converged to about 5%, except beside narrow peaks and in dips. Those at the Fermi level are averaged over about 0.1 eV, so beside a steep edge they take in its tail.", "The rest of the states lies in shells that aren't named, such as most elements' outer s, or in no orbital, as between the atoms. Most metals' empty p shells aren't projected on, so their neighbours' counts and shares take in part of that weight.", "The empty d shell of Sr is projected on for the shares, and not for the counts.", "The d shell of Sr is wide enough to take in part of the neighbours' states, so its weight at the Fermi level can be too high.", "These states are calculated without spin–orbit coupling, which would split Au 5d and Bi 6p."], "structure": {"cell": {"a": 4.541, "b": 4.74, "c": 29.674}, "sites": [["Sr", "2a", 0, 0, 0], ["Sr", "4j", 0.5, 0, 0.358], ["Au", "4i", 0, 0, 0.4554], ["Au", "4j", 0.5, 0, 0.1866], ["Bi", "4i", 0, 0, 0.2507], ["Bi", "4j", 0.5, 0, 0.0946]], "relaxed_in": "r²SCAN+rVV10", "starting_structure": "a calculated one from the Alexandria database"}, "values": {"filled_shells": {"Au 5d": {"electrons_per_atom": 9.8, "centre_eV": -4.62, "lower_mark_eV": -5.5, "upper_mark_eV": -3.3}, "Bi 6s": {"electrons_per_atom": 1.9, "centre_eV": -11.01, "lower_mark_eV": -12.6, "upper_mark_eV": -5.0}, "Bi 6p": {"electrons_per_atom": 3.9, "centre_eV": -2.84, "lower_mark_eV": -5.9, "upper_mark_eV": -0.6}}, "states_at_the_fermi_level_per_eV_per_atom": 0.25, "mean_states_per_eV_per_atom_in_ranges_from_the_fermi_level": {"−1.5 to 0 eV": 0.47, "−0.3 to 0 eV": 0.28, "0 to 0.3 eV": 0.24, "0 to 1.5 eV": 0.33}, "shares_at_the_fermi_level_percent": {"Bi 6p": 50, "Sr 4d": 19, "Au 5d": 9, "Bi 6s": 4, "the rest": 19}, "states_at_the_fermi_level_per_eV_per_atom_of_its_element": {"Sr 4d": 0.17, "Au 5d": 0.063, "Bi 6s": 0.026, "Bi 6p": 0.34}}, "ground_state": {"method": "r²SCAN+rVV10", "program": "our DFT code", "energy_above_hull_meV_per_atom": 70, "magnetic_order": "none"}, "notes_on_the_results": {"notes": ["Within 1.5 eV of the Fermi level the density of states, per eV and atom and averaged over about 0.1 eV, is highest (0.64) at −0.95 eV. Within 1.5 eV of the Fermi level it is lowest (0.23) at +0.55 eV."]}, "run_times": {"this_property": ["Our DFT code, r²SCAN+rVV10 single point with density of states, 2 runs (11 atoms, 8×8×8 k-mesh, 15×15×15 k-mesh for the density of states): 78 to 93 s each on 16 vCPUs (AMD EPYC).", "Of these, the runs added for the analysis of the shells (methods run: r²SCAN+rVV10) used 25 vCPU-minutes.", "Of these, the runs added for the analysis of the Fermi level (methods run: r²SCAN+rVV10) used 21 vCPU-minutes.", "A calculation may also rest on runs that weren't added for it."]}}